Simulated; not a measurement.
{"formula": "Ba2CeSbO6", "space_group": "C2/m", "property": "Mössbauer parameters", "of": {"nucleus": "121Sb"}, "method": {"name": "r²SCAN", "program": "dft", "known_error": "In our tests its isomer shifts missed 16 measured ones by 0.5 mm/s on average, and its quadrupole couplings missed 83 measured ones of various elements, three of them Sb's, by 10% in the median."}, "notes": ["The parameters are for atoms at rest. Velocities are for the γ ray of 37.13 keV. They are calculated without the U, on the structure and in the magnetic order that r²SCAN+U gave. The coupling is eQVzz, for the ground level's tabulated quadrupole moment Q of −543 mb (Stone, IAEA, INDC(NDS)-0833, 2021).", "The hyperfine field rests on the calculated magnetic order, leaves out its orbital and dipolar parts, and isn't given as a value. At Sb in Pd₂MnSb it was 15% too large (Phys. Rev. C 13, OSTI 7362589).", "The isomer shift is against InSb, from the density at the nucleus by a straight line that is fitted to the measured shifts of 16 sites. In our tests that line put InSb itself at +0.47 mm/s, and not at zero. How well it ranks similar crystals hasn't been tested.", "Spin–orbit coupling is left out, which can move the gradients at and beside Ce and Sb. In our tests it moved some heavy elements' by next to nothing, and Bi's in Bi₂Se₃ by over half.", "The gradients are those of the magnetic state, whose order, uneven filling of the orbitals or slight distortion can give a site a gradient or an asymmetry that the structure's symmetry forbids.", "Where the asymmetry is near 1, the signs and Vzz's axis say little.", "The remaining notes are on the crystal's structure and ground state.", "In our tests on UO₂, CeO₂ and CeF₃, the gap in r²SCAN+U was about 1 to 3 eV too narrow (against the measured gaps in Chen and Kaltsoyannis, J. Phys. Chem. C 126, 11426, 2022; Lukens et al., Chemical Science, 2023; and Itoh et al., Journal of Luminescence, 2009).", "r²SCAN+U can choose the wrong magnetic order, or give one to a crystal that really has none."], "caution": "The crystal's structure or ground state is in some doubt; see the notes after the results.", "values": {"sites": {"Sb": {"isomer_shift_mm_per_s": 8.07, "quadrupole_coupling_mm_per_s": 0.09, "Vzz_1e21_V_per_m2": 0.22, "asymmetry": 0.98, "contact_hyperfine_field_T": null}}}, "structure": {"cell": {"a": 10.518, "b": 6.073, "c": 6.116, "beta": 125.3}, "sites": [["Ba", "4i", 0.2487, 0, 0.746], ["Ce", "2a", 0, 0, 0], ["Sb", "2d", 0, 0.5, 0.5], ["O", "4i", 0.2704, 0, 0.2189], ["O", "8j", 0.0271, 0.2681, 0.2985]], "relaxed_in": "r²SCAN+U (U = 1 eV on Ce)", "starting_structure": "a calculated one from the Open Quantum Materials Database"}, "ground_state": {"method": "r²SCAN+U", "program": "dft", "energy_above_hull_meV_per_atom": 0, "magnetic_order": "ferromagnetic", "kind_of_order_is_decided_in_this_method": false}, "notes_on_the_results": {"notes": ["At Sb the asymmetry is so near 1 that the quadrupole coupling and Vzz have no sign.", "At Sb the calculation gives a contact hyperfine field of −2.8 T, counted as positive along the crystal's net spin moment.", "By Löwdin's projections, Sb's valence shell holds 0.96 s and 1.81 p electrons, of which the p orbital along the axis of Vzz holds 0.60 electrons, and the two across it 0.60 each on average. These counts move charge from anions to cations, so they compare only between sites with like neighbours, and to about 0.03 electron. In our tests an imbalance of under 0.2 electron followed the gradient poorly. In a few test crystals an s electron was worth about −19 mm/s of shift, and a p electron +1.", "The remaining notes are on the crystal's structure and ground state.", "The magnetic order is undecided, since the lowest states are too close to rank with confidence.", "The electrons with a U may settle in several states, and this is the lowest that a search found in this cell."]}, "run_times": {"this_property": ["r²SCAN single point (10 atoms, 4×4×4 k-mesh, spin-polarised): 21 s on 4 vCPUs (AMD EPYC).", "r²SCAN single point, 2 runs (10 atoms, 6×6×6 k-mesh, spin-polarised): 18 to 21 s each on 16 vCPUs (AMD EPYC).", "r²SCAN single point with electric field gradients (10 atoms, 6×6×6 k-mesh, spin-polarised): 20 s on 16 vCPUs (AMD EPYC).", "Together these used 17 vCPU-minutes."]}}